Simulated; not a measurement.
{"material": "amorphous SiO₂/largely crystalline HfO₂ with an oxide layer of 50% In and 50% Zr", "family": "dipole layers between amorphous silica and largely crystalline hafnia", "design": {"dopant": "Zr", "codopant": "In", "share": 50}, "added_cations_1e14_per_cm2": {"In": 3.63, "Zr": 3.63}, "method": "Learned potentials made this structure. NEP89 quenched the two films, and PET-MAD relaxed them, and then, with every mass set to 25 u, melted the middle of the stack at 5000 K, held it at 3200 K for 4.5 ps, cooled it to 1400 K in 9 ps and then to 100 K, and relaxed it. r²SCAN at 500 eV (PAW, Γ point, dipole correction) then relaxed it for up to 12 steps, towards 0.12 eV/Å. Atoms tagged 0 stayed where the potentials put them, and those tagged 2 moved as one body. The undoped stacks' and crystalline oxides' values were calculated beforehand in the DFT code, with the same PAW files. A threshold shift is the vacuum step of a blank, which is the same stack with a layer of HfO₂, less this stack's.", "check_against_measurements": "This method missed its check: for six elements, differences between mean shifts were 0.32 V off, where 0.25 was allowed and predicting no change gives 0.44. That supports a large change's direction, and not its size. The other quantities are unchecked. No measured shift was compared for In. No measured shift was compared for Zr.", "limits": "There is no silicon channel, gate metal or fixed charge, and the layer was put at the interface by hand. The potentials have no explicit long-range electrostatics. PET-MAD's energies favour large dipoles more than r²SCAN's do, so it probably exaggerates differences between layers. The slab's free faces can set its gap. The melt's height is fixed by an assumed volume for each oxide, which the added thickness mostly repeats.", "note": "This is one small glass. Its step scatters from glass to glass by 0.6 to 1.2 V, depending on the layer, so only the mean of many is a prediction. A state's shares are as the DFT code divides it among the atoms, and another division would give other shares.", "zero_of_the_shifts": "The blank only adds HfO₂ to HfO₂, which should shift nothing, yet its vacuum step lies 0.26 ± 0.05 V from that of the stack with no layer, for an unknown cause. So the zero of these shifts is unsure by about that much, and those from the blank were mostly more negative than the measured ones. This layer's mean shift is negative from the blank and positive from the stack with no layer, so the calculation doesn't show which way it moves a threshold.", "threshold_shift_of_all_cells_V": {"mean": -0.121, "standard_error": 0.066, "cells": 128, "mean_from_the_stack_with_no_layer": 0.144}, "r2SCAN": {"vacuum_step_hafnia_less_silica_eV": -1.86, "slab_gap_eV": 3.586, "highest_filled_state_shares": {"Si": 0.0, "O": 0.95, "Hf": 0.0, "In": 0.04, "Zr": 0.0}, "lowest_empty_state_shares": {"Si": 0.02, "O": 0.58, "Hf": 0.04, "In": 0.33, "Zr": 0.03}, "threshold_shift_V": 0.244, "largest_force_left_eV_per_angstrom": 0.089, "dopants": {"In": {"effective_coordination_number": 4.5, "oxygen_bond_angstrom": 2.095, "share_of_its_oxygens_on_Si": 0.38, "share_of_its_oxygens_on_Hf": 0.56}, "Zr": {"effective_coordination_number": 5.13, "oxygen_bond_angstrom": 2.076, "share_of_its_oxygens_on_Si": 0.35, "share_of_its_oxygens_on_Hf": 0.55}}, "Si_O_Si_bridges": 42, "oxygens_on_one_Si": 12, "O_O_bonds": 0}, "structure_from_the_learned_potentials": {"cell_angstrom": [10.5, 10.5, 29.0], "elements": "Si O Si O O O O O O Si O O O O Si Si O Si O Si O O O O Si O Si Si O O Si O O Si Si Si O O O Si O Si O O O Si Si Si Si O O O O O O O O O O O Si Si O O Si O O Si O O O O Hf O O O O O O O O O O O Hf Hf Hf O Hf O O O O O Hf Hf O O Hf O Hf O O O Hf O O O O Hf Hf O O Hf O O O O Hf Hf O O Hf Hf O O Hf O O Hf O O O Hf Hf O O O Hf O Hf O Hf O O In O O O O In O O In Zr Zr O In O O O O O O Zr Zr", "tags": "1110101011001010111000011000011000001001101011011110011011100010000111001111212221121112122211122121222212112221222121112112111221111221122122221111111111111111111111", "positions_angstrom": [[6.289, 9.019, 13.657], [10.41, 0.957, 10.29], [2.728, 10.43, 15.625], [9.895, 1.526, 6.119], [6.429, 2.021, 14.693], [2.95, 8.216, 5.397], [4.122, 0.024, 16.51], [3.954, 6.67, 8.822], [2.718, 3.494, 12.468], [10.157, 0.826, 11.915], [7.539, 0.433, 5.351], [5.524, 9.154, 5.322], [1.237, 7.146, 11.803], [8.316, 4.594, 7.763], [6.937, 8.744, 10.616], [4.426, 3.384, 8.645], [2.958, 9.274, 12.54], [6.988, 5.246, 8.526], [2.038, 2.38, 10.294], [0.412, 2.685, 6.662], [1.203, 8.597, 7.308], [1.874, 0.763, 8.287], [1.94, 2.366, 6.246], [7.296, 5.273, 10.128], [8.296, 6.072, 11.142], [10.326, 4.081, 6.097], [7.068, 9.426, 5.792], [8.041, 10.284, 8.392], [0.317, 2.795, 8.291], [5.781, 7.657, 14.445], [3.76, 0.055, 13.027], [9.375, 7.399, 7.343], [2.1, 6.208, 6.891], [9.219, 7.242, 5.725], [4.06, 9.236, 6.052], [2.875, 1.327, 7.097], [0.023, 9.856, 12.509], [3.12, 4.274, 8.317], [8.546, 5.795, 5.4], [1.251, 3.199, 13.242], [5.64, 8.409, 9.749], [1.636, 7.568, 6.119], [8.075, 7.625, 10.706], [5.764, 4.244, 8.292], [0.732, 1.828, 12.625], [3.326, 2.544, 11.234], [8.265, 1.59, 6.228], [5.128, 7.688, 8.428], [0.547, 6.715, 10.425], [4.477, 3.119, 10.26], [7.622, 10.062, 9.928], [0.289, 7.352, 5.192], [3.415, 0.221, 6.053], [9.807, 5.727, 10.704], [6.394, 6.698, 7.949], [9.588, 9.929, 8.056], [8.158, 5.852, 12.75], [3.937, 1.201, 11.9], [1.82, 3.068, 14.787], [7.849, 1.303, 7.806], [10.303, 8.498, 8.106], [2.657, 5.803, 8.366], [1.533, 5.882, 9.485], [7.112, 9.356, 7.424], [8.732, 4.411, 6.219], [4.313, 8.902, 7.603], [8.168, 8.371, 5.191], [0.979, 1.693, 9.303], [7.692, 9.552, 14.173], [0.087, 8.053, 9.62], [4.19, 2.051, 7.742], [7.878, 3.098, 5.726], [2.638, 7.196, 19.713], [1.977, 3.322, 17.866], [7.606, 6.007, 20.076], [1.339, 0.504, 16.268], [0.716, 4.314, 23.808], [7.747, 3.363, 19.895], [4.217, 4.314, 23.808], [0.717, 9.563, 23.809], [9.469, 1.905, 21.799], [4.304, 0.802, 20.248], [0.664, 6.409, 20.003], [7.717, 9.562, 23.808], [4.097, 9.89, 18.676], [5.731, 1.498, 16.445], [5.807, 7.15, 19.514], [4.218, 9.563, 23.808], [9.18, 7.33, 19.648], [5.968, 9.88, 21.989], [5.966, 1.907, 21.799], [9.468, 9.88, 21.988], [7.518, 0.348, 16.446], [7.86, 0.788, 20.032], [0.631, 4.906, 18.362], [2.466, 8.412, 23.379], [4.214, 7.123, 23.746], [9.313, 5.991, 18.194], [9.468, 3.163, 23.381], [4.297, 3.204, 19.372], [4.218, 5.748, 22.278], [7.719, 4.314, 23.809], [7.72, 7.121, 23.749], [4.219, 1.873, 23.756], [7.732, 4.571, 18.259], [2.467, 4.632, 21.99], [9.572, 3.468, 17.982], [2.948, 0.772, 14.259], [9.468, 4.627, 21.986], [5.968, 3.163, 23.382], [9.468, 8.412, 23.38], [0.362, 4.739, 16.235], [0.717, 7.121, 23.753], [4.219, 0.501, 22.283], [2.462, 7.158, 21.795], [4.292, 8.484, 20.131], [0.718, 1.872, 23.754], [2.282, 8.721, 18.483], [9.846, 5.531, 14.676], [8.024, 10.211, 18.266], [2.469, 1.91, 21.8], [2.62, 0.789, 18.466], [9.569, 2.241, 19.712], [2.467, 3.165, 23.383], [9.703, 8.917, 18.514], [5.128, 10.15, 13.831], [2.45, 2.269, 19.706], [5.969, 4.63, 21.99], [5.968, 7.156, 21.797], [6.021, 2.056, 19.676], [4.201, 5.918, 20.124], [0.689, 0.87, 20.18], [7.396, 8.459, 19.256], [7.719, 0.498, 22.281], [0.717, 5.75, 22.279], [5.912, 0.42, 18.379], [2.57, 8.821, 15.257], [7.718, 1.871, 23.751], [0.719, 0.5, 22.282], [0.703, 3.53, 19.991], [7.72, 5.747, 22.279], [9.471, 7.156, 21.797], [5.967, 8.413, 23.379], [2.469, 9.884, 21.991], [0.122, 7.282, 14.47], [6.609, 5.622, 14.158], [2.467, 5.849, 18.179], [3.992, 5.607, 15.912], [4.953, 8.098, 17.772], [5.909, 5.524, 18.118], [4.216, 7.646, 15.894], [4.321, 3.02, 16.386], [6.324, 8.865, 12.07], [3.794, 3.9, 14.55], [4.054, 4.554, 17.744], [0.454, 2.546, 16.363], [9.546, 2.141, 15.159], [0.831, 10.188, 18.285], [0.202, 4.397, 13.268], [5.172, 4.576, 13.306], [6.569, 2.857, 17.757], [9.686, 1.014, 18.028], [8.036, 5.301, 15.601], [8.694, 1.231, 12.439], [8.076, 1.025, 14.357], [1.201, 8.469, 13.219]]}, "structure_after_r2SCAN": {"cell_angstrom": [10.5, 10.5, 29.0], "elements": "Si O Si O O O O O O Si O O O O Si Si O Si O Si O O O O Si O Si Si O O Si O O Si Si Si O O O Si O Si O O O Si Si Si Si O O O O O O O O O O O Si Si O O Si O O Si O O O O Hf O O O O O O O O O O O Hf Hf Hf O Hf O O O O O Hf Hf O O Hf O Hf O O O Hf O O O O Hf Hf O O Hf O O O O Hf Hf O O Hf Hf O O Hf O O Hf O O O Hf Hf O O O Hf O Hf O Hf O O In O O O O In O O In Zr Zr O In O O O O O O Zr Zr", "tags": "1110101011001010111000011000011000001001101011011110011011100010000111001111212221121112122211122121222212112221222121112112111221111221122122221111111111111111111111", "positions_angstrom": [[6.33, 9.371, 13.677], [10.404, 1.023, 10.271], [2.545, 10.879, 15.533], [9.895, 1.526, 6.119], [6.319, 2.492, 14.478], [2.95, 8.216, 5.397], [3.935, 0.606, 16.4], [3.954, 6.67, 8.822], [2.729, 3.618, 12.392], [10.131, 1.017, 11.883], [7.539, 0.433, 5.351], [5.524, 9.154, 5.322], [1.288, 7.299, 11.78], [8.316, 4.594, 7.763], [6.876, 8.84, 10.659], [4.426, 3.384, 8.645], [3.052, 9.366, 12.587], [6.988, 5.25, 8.528], [2.061, 2.403, 10.27], [0.412, 2.685, 6.662], [1.203, 8.597, 7.308], [1.874, 0.763, 8.287], [1.94, 2.366, 6.246], [7.322, 5.311, 10.129], [8.269, 6.13, 11.163], [10.326, 4.081, 6.097], [7.068, 9.426, 5.792], [8.041, 10.284, 8.392], [0.317, 2.795, 8.291], [5.878, 8.014, 14.5], [3.754, 0.223, 13.022], [9.375, 7.399, 7.343], [2.1, 6.208, 6.891], [9.219, 7.242, 5.725], [4.06, 9.236, 6.052], [2.875, 1.327, 7.097], [0.062, 10.079, 12.51], [3.12, 4.274, 8.317], [8.546, 5.795, 5.4], [1.231, 3.439, 13.153], [5.601, 8.419, 9.796], [1.636, 7.568, 6.119], [7.974, 7.693, 10.869], [5.764, 4.244, 8.292], [0.638, 2.092, 12.574], [3.337, 2.62, 11.202], [8.265, 1.59, 6.228], [5.122, 7.699, 8.451], [0.569, 6.783, 10.441], [4.504, 3.188, 10.257], [7.612, 10.089, 9.923], [0.289, 7.352, 5.192], [3.415, 0.221, 6.053], [9.798, 5.845, 10.77], [6.399, 6.716, 7.982], [9.588, 9.929, 8.056], [8.121, 5.881, 12.792], [3.98, 1.281, 11.833], [1.763, 3.398, 14.713], [7.849, 1.303, 7.806], [10.303, 8.498, 8.106], [2.657, 5.803, 8.366], [1.531, 5.918, 9.496], [7.112, 9.356, 7.424], [8.732, 4.411, 6.219], [4.313, 8.902, 7.603], [8.168, 8.371, 5.191], [0.996, 1.713, 9.289], [7.71, 9.981, 14.154], [0.057, 8.092, 9.631], [4.19, 2.051, 7.742], [7.878, 3.098, 5.726], [2.525, 7.891, 19.552], [1.927, 4.016, 17.717], [7.478, 6.808, 20.006], [1.162, 0.995, 16.133], [0.591, 5.125, 23.656], [7.621, 4.099, 19.604], [4.093, 5.125, 23.656], [0.592, 10.374, 23.657], [9.344, 2.716, 21.647], [4.172, 1.565, 20.089], [0.549, 7.117, 19.836], [7.592, 10.373, 23.656], [3.976, 10.593, 18.568], [5.591, 2.056, 16.257], [5.709, 7.817, 19.363], [4.094, 10.373, 23.657], [9.054, 7.982, 19.488], [5.843, 10.691, 21.837], [5.841, 2.718, 21.647], [9.344, 10.69, 21.836], [7.416, 0.941, 16.303], [7.741, 1.523, 19.881], [0.527, 5.587, 18.164], [2.342, 9.223, 23.228], [4.089, 7.933, 23.594], [9.193, 6.641, 18.02], [9.344, 3.974, 23.229], [4.214, 3.93, 19.193], [4.093, 6.558, 22.126], [7.595, 5.124, 23.657], [7.595, 7.932, 23.597], [4.094, 2.684, 23.604], [7.621, 5.197, 17.752], [2.342, 5.443, 21.838], [9.5, 4.116, 17.776], [2.824, 1.045, 14.086], [9.344, 5.438, 21.834], [5.843, 3.973, 23.23], [9.344, 9.223, 23.228], [0.294, 5.217, 16.037], [0.593, 7.932, 23.601], [4.094, 1.311, 22.131], [2.337, 7.969, 21.643], [4.184, 9.195, 19.992], [0.594, 2.683, 23.603], [2.167, 9.428, 18.37], [9.736, 5.782, 14.439], [7.896, 10.889, 18.157], [2.345, 2.721, 21.649], [2.479, 1.491, 18.323], [9.423, 2.997, 19.549], [2.343, 3.975, 23.232], [9.582, 9.63, 18.458], [5.094, 10.422, 13.927], [2.355, 2.982, 19.547], [5.844, 5.441, 21.839], [5.844, 7.966, 21.645], [5.938, 2.816, 19.486], [4.085, 6.638, 19.981], [0.56, 1.618, 20.033], [7.26, 9.144, 19.016], [7.594, 1.308, 22.13], [0.592, 6.56, 22.127], [5.787, 1.112, 18.228], [2.409, 9.248, 15.258], [7.593, 2.682, 23.599], [0.594, 1.311, 22.13], [0.574, 4.264, 19.8], [7.595, 6.558, 22.128], [9.346, 7.966, 21.645], [5.843, 9.224, 23.227], [2.344, 10.695, 21.84], [-0.016, 7.527, 14.307], [6.477, 5.958, 14.162], [2.36, 6.551, 17.987], [3.874, 6.164, 15.706], [4.807, 8.74, 17.65], [5.81, 6.166, 17.934], [4.164, 8.2, 15.788], [4.239, 3.601, 16.226], [6.277, 9.18, 12.092], [3.63, 4.412, 14.399], [3.901, 5.192, 17.554], [0.299, 3.061, 16.29], [9.428, 2.783, 14.984], [0.703, 10.862, 18.209], [0.292, 4.73, 13.114], [5.028, 5.084, 13.177], [6.489, 3.452, 17.488], [9.588, 1.713, 17.86], [7.901, 5.594, 15.64], [8.662, 1.442, 12.362], [7.997, 1.501, 14.266], [1.217, 8.665, 13.17]]}, "run_times": ["melt and quench of 2 cells with the learned potential PET-MAD, 64 runs (166 atoms): 2,356 to 4,833 s each on 4 vCPUs (AMD EPYC, Intel Xeon).", "r²SCAN relaxation, 128 runs (166 atoms): 92 to 1,070 s each on 16 vCPUs (AMD EPYC, Intel Xeon).", "HSE06 single point, 4 runs (166 atoms): 469 to 972 s each on 16 vCPUs (AMD EPYC, Intel Xeon)."]}